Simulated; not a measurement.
{"material": "amorphous Hf₈₅Al₁₅ oxide", "nominal_atomic_percent": {"Al": 5.13, "Hf": 29.06, "O": 65.81}, "how_its_cells_were_made": "The learned potential PET-MAD-S 1.6 cooled 6 melts of about 100 atoms (starting temperature 4300 to 4500 K) at 94 to 280 K/ps, with its pressure corrected to DFT's, to 45% of their starting temperature, and then to 300 K in a few ps. VASP, in r²SCAN+rVV10 without spin, then relaxed each glass's atoms and volume at 0 K. Springs kept the hot anions from pairing. So fast a quench leaves more disorder than a real glass has, and the composition may really crystallise or unmix.", "cell": "Number 2 of 6. One cell's values scatter about the glass's.", "atoms_in_the_cell": {"Al": 4, "Hf": 29, "O": 64}, "structure": {"method": "A learned potential's quench, last relaxed in r²SCAN+rVV10 by our DFT code.", "cubic_cell_side_angstrom": 10.652, "positions_angstrom": {"Al": [[2.83, 3.64, 10.47], [9.45, 10.11, 1.74], [7.35, 7.29, 8.65], [2.43, 10.13, 3.48]], "Hf": [[5.48, 6.56, 3.6], [2.81, 2.79, 7.66], [8.2, 5.63, 6.13], [4.96, 10.04, 2.23], [0.46, 2.33, 2.66], [1.78, 0.52, 0.14], [5.35, 5.1, 7.89], [7.25, 4.53, 10.5], [0.46, 4.2, 5.36], [7.02, 7.59, 1.19], [5.45, 8.43, 6.59], [10.11, 7.78, 7.38], [2.43, 6.38, 8.9], [3.18, 3.91, 2.53], [7.46, 9.93, 9.41], [8.43, 1.3, 4.56], [2.08, 9.76, 6.95], [10.3, 1.08, 7.69], [4.31, 9.57, 9.56], [5.96, 2.52, 2.03], [2.93, 6.18, 5.69], [2.98, 7.02, 1.55], [6.52, 1.99, 7.91], [10.17, 7.58, 0.47], [5.84, 3.39, 5.22], [8.06, 8.55, 4.12], [10.27, 4.71, 8.59], [9.06, 1.91, 0.11], [8.33, 4.74, 2.83]], "O": [[0.18, 9.51, 0.63], [8.11, 8.03, 10.18], [3.94, 0.35, 3.57], [9.0, 7.53, 5.6], [2.96, 5.11, 0.86], [5.76, 0.43, 8.94], [8.97, 10.23, 3.61], [1.75, 3.39, 3.86], [1.43, 0.47, 2.38], [4.56, 4.87, 5.94], [5.97, 8.53, 8.63], [8.52, 5.95, 0.86], [3.26, 7.65, 10.21], [7.4, 2.94, 3.63], [6.43, 0.67, 2.48], [3.57, 5.78, 3.37], [6.32, 6.07, 9.57], [7.19, 2.5, 0.44], [10.47, 3.12, 7.31], [1.77, 2.81, 1.17], [1.72, 1.19, 7.04], [8.97, 3.75, 9.72], [2.71, 2.11, 9.52], [9.29, 4.86, 4.59], [4.05, 9.64, 7.36], [4.28, 2.98, 1.02], [4.46, 7.53, 5.08], [8.86, 8.43, 1.96], [5.94, 9.23, 0.38], [4.67, 2.55, 7.03], [0.24, 6.95, 9.23], [10.12, 2.4, 4.46], [0.98, 6.88, 1.48], [9.66, 1.19, 1.88], [2.1, 4.45, 6.7], [3.15, 8.74, 2.55], [7.07, 4.06, 6.88], [3.66, 4.53, 8.94], [1.72, 7.52, 7.13], [8.32, 1.17, 8.69], [6.2, 8.57, 3.05], [8.38, 10.6, 0.35], [6.68, 5.19, 4.59], [6.8, 9.26, 5.49], [6.11, 3.55, 9.09], [8.65, 6.12, 8.22], [10.31, 5.61, 6.74], [9.19, 0.64, 6.2], [6.56, 4.55, 1.78], [9.68, 3.62, 1.82], [0.12, 1.31, 9.77], [2.33, 10.03, 9.23], [1.35, 4.59, 9.48], [3.99, 6.7, 7.63], [1.29, 5.88, 4.7], [6.81, 1.68, 5.87], [8.42, 8.76, 7.97], [1.85, 9.63, 5.03], [7.6, 6.72, 3.13], [6.57, 6.71, 6.98], [4.71, 3.18, 3.6], [5.15, 6.82, 1.61], [3.76, 10.64, 0.59], [0.17, 9.68, 7.59]]}}, "density": {"method": "The volume that VASP's r²SCAN+rVV10 gave after the learned potential's quench.", "known_error": "It was 4% from the measured density (root mean square) in 45 oxide glasses and dense films.", "g_per_cm3": 8.67}, "thermal_conductivity": {"method": "Calculated by the harmonic theory of Allen and Feldman, in r²SCAN+rVV10 without spin, by our plane-wave PAW DFT code. That relaxed the cell's atoms again at its volume, to 0.003 eV/Å, and found its force constants by perturbation theory, at 500 eV and Γ. They were interpolated to 4×4×4 wavevectors, with the long-ranged forces of the Born charges. A mode's diffusivity sums its couplings to the others by the heat flux, and we gave that sum's delta function a Gaussian's standard deviation of 1.2 meV, which is four spacings of the lower half of the modes. The modes have Bose–Einstein statistics, and the structure is frozen at every temperature. Anharmonicity, the long free paths of sound waves, any electrons' heat and a film's interfaces are left out.", "known_error": "It usually reads low, and it failed its check on films. For about 55 bulk oxide glasses at room temperature, it gave a median 0.8 of the measured value, and 0.65 to 1.1 for eight in ten. About a quarter of those were measured as diffusivities, which we multiplied by our own heat capacities. For 19 oxide and nitride films the median was 0.8 too, but that range was 0.5 to 1.6, and it predicted the changes between one laboratory's films no better than assuming none. In–Zn and In–Ga–Zn oxides read 0.45 to 0.75, and no oxide of Hf or Zr could be checked. Other temperatures are nearly unchecked, and the cold values can be much lower still, as Si₃N₄'s was at 100 K.", "cautions": ["Some of these results are doubtful; see the notes after them."], "at_300_k_w_per_m_k": 0.773, "along_x_y_and_z_at_300_k_w_per_m_k": [0.794, 0.73, 0.794], "by_temperature_w_per_m_k": {"100 K": 0.368, "150 K": 0.512, "200 K": 0.626, "250 K": 0.711, "300 K": 0.773, "400 K": 0.851, "500 K": 0.896, "600 K": 0.922}, "notes_on_the_results": {"cautions": ["In this cell, the Bragg reflections are near or over our limit for a glass, so there may be some crystalline order."]}}, "dielectric_response": {"method": "Perturbation theory in r²SCAN+rVV10 by our DFT code, on a shifted 2×2×2 mesh, with the ions' part from the harmonic modes at Γ. One soft mode can dominate that part in a cell.", "known_error": "These weren't themselves checked against measurements. In 356 oxide cells both constants were a median 2% above those of a method in VASP, whose static constant erred by about 25% against measured oxides. That one was 1.6 to 1.8 times too high for five of nine films with much La or Zr, and only 0.4 to 0.6 of the four highest measured constants, those of Nb₂O₅, SrTa₂O₆, LaLuO₃ and a bismuth borate.", "electronic_dielectric_constant": 4.13, "static_dielectric_constant": 17.2, "mean_born_charges_e": {"Al": 3.07, "Hf": 4.88, "O": -2.4}}, "notes_on_the_results": {"remarks": ["1 of the 6 melts showed Bragg peaks at first, and ended amorphous only when cooled again, faster."]}, "run_times": ["r²SCAN+rVV10 relaxation, perturbation theory with a field and Allen–Feldman sums in our DFT code (97 atoms): 783 s on 16 vCPUs (AMD EPYC)."]}